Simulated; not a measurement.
{"property": "XPS core-level shifts at a defect", "host": "Hf₀.₅Zr₀.₅O₂ in hafnia's polar orthorhombic form, with Hf and Zr in alternate (001) planes", "formula": "HfZrO4", "space_group": "Pc", "defect": "N on a site of O next to Y on a site of Hf", "symbol": "N_O–Y_Hf(+2)", "charge": 2, "series": ["Core-level shifts of N in Hf₀.₅Zr₀.₅O₂ in hafnia's polar orthorhombic form, with Hf and Zr in alternate (001) planes", "Core-level shifts of Y in Hf₀.₅Zr₀.₅O₂ in hafnia's polar orthorhombic form, with Hf and Zr in alternate (001) planes", "Core-level shifts of the host's atoms around a guest on a site of O next to Y on a site of Hf in Hf₀.₅Zr₀.₅O₂ in hafnia's polar orthorhombic form, with Hf and Zr in alternate (001) planes"], "method": "Every value is calculated by DFT, and not measured, in the plane-wave PAW program VASP 6.6.1. The cell has 144 sites, on a lattice from r²SCAN in our DFT code, with one mean-value k-point, a cutoff of 410 eV and the PAW files Hf_sv_GW, N, O, Y_sv and Zr_sv. The start is the lowest state of this charge in an earlier search of many sites, shapes and spins, in r²SCAN and HSE06. Its relaxation is in the meta-GGA r²SCAN, as a closed shell. That state's bonds, charges and core levels are used to choose at most three atoms, within 5.5 Å of the defect. On that structure, r²SCAN, the screened hybrid HSE06 and the GGA PBEsol give each one's binding energy as the difference of two total energies (ΔSCF), without and with a whole core hole. Its electron leaves the cell, the valence electrons relax, and the atoms and the other core electrons are held. The hole has no spin, and there is no spin–orbit coupling. Such an energy holds a constant of the PAW file, so only its shift is given, from a reference in the same supercell. Our own code aligns each cell with the perfect one by its far atoms' core levels, and takes out the potential of a charged defect's images, as Kumagai and Oba's point charges (Phys. Rev. B 89, 195205) in the crystal's calculated static permittivity. Bader charges are from critic2, with the smooth valence density summed in the whole density's basins, so they can differ from all-electron ones. The warm-ups start from neutral atoms' density, which in a charged cell draws a harmless warning from VASP's mixer (BRMIX).", "definitions": "A positive shift is to a higher binding energy. It's that between two peaks of one sample, with one Fermi level, in the limit of few defects. A defect that moves the Fermi level also moves all the peaks together, which isn't counted. A charged defect's own potential is counted, with no screening by free carriers or by a nearby defect of the other sign. The initial-state part is from the Kohn–Sham core level in the ground state, and the screening part is the rest, which is negative where the electrons screen the hole better than at the reference. The final state is the one that an SCF with a closed shell reached, and there are no satellites, widths or intensities. Few atoms lie beside a dilute defect, so a shift doesn't show that its peak could be seen. A small v is a vacancy.", "lab_check": "This method missed its lab check, whose mark was a mean miss of 25%. On 36 shifts of a host's atom with one or two known bonds changed, r²SCAN's mean miss was 0.63 eV, or 56% of the measured shifts' mean size (59% in HSE06 and 52% in PBEsol). Of the 34 that were measured at 0.3 eV or more, it gave 33 the right sign and 1 almost no shift, but it gave the smaller shift of Si–H in silicon the wrong sign. All are lines of O, C, Si, Ge or As, so no metal's line was checked, and none was measured at a lone defect in a bulk crystal. They are of the same bond at a surface, at an interface or in a film, where its strain, screening and charge differ. Our shift was too large in 13 of the 14 where our defect was charged (mostly O–H), and too small in 15 of the 22 where it was neutral. On 6 shifts between two forms of a guest, mostly in heavily doped or implanted samples, r²SCAN's mean miss was 2.55 eV (89%), with every sign right. Most of that miss is from two shifts in SiO₂ between forms of opposite charge, which it made about 2.5 times too large.", "known_error": "In our tests in r²SCAN, a cell about twice as large moved 35 shifts at 16 charged defects by a mean 0.02 eV (1.5% of their mean size) and at most 0.08, and 12 shifts at 6 neutral ones by a mean 0.04 eV (6%) and at most 0.15, at a deep defect in silicon. A cutoff of 600 eV with harder PAW files for the light elements moved 20 shifts by a mean 0.01 eV (0.7%). Like atoms' core levels in the perfect cells differ by up to 0.04 eV, and mostly by under 0.01, so a shift of under 0.1 eV means little. Searching 61 defects again, with three times the random moves, found a lower state at 7 of their 183 stable charges (4%).", "lines": [{"line": "N 1s", "atom": "N1", "which": "the defect's own N", "neighbours_in_r²SCAN": "2 O at 1.46 to 1.48 Å and 2 Zr at 2.12 to 2.28 Å", "Bader_charge_in_r²SCAN_e": -0.27, "against": "the line of N_O(-1) in the same crystal", "shift_eV": {"r²SCAN": 6.23, "HSE06": 6.34, "PBEsol": 5.93}, "agreement_between_methods": "The three methods agree on the sign. They span 0.41 eV, or 7% of their mean size.", "parts_in_r²SCAN_eV": {"initial_state": 5.61, "screening": 0.62}, "alignment_and_images_included_in_r²SCAN_eV": 0.37, "reference_sites_in_r²SCAN": [{"neighbours": "2 Hf at 2.09 to 2.18 Å, 2 Zr at 2.10 to 2.17 Å and 4 O at 2.57 to 2.69 Å", "Bader_charge_e": -1.66}]}, {"line": "Y 3d", "atom": "Y2", "which": "the defect's own Y", "neighbours_in_r²SCAN": "7 O at 2.14 to 2.98 Å", "Bader_charge_in_r²SCAN_e": 2.24, "against": "the line of Y_Hf(-1) in the same crystal", "shift_eV": {"r²SCAN": 0.73, "HSE06": 0.77, "PBEsol": 0.7}, "agreement_between_methods": "The three methods agree on the sign. They span 0.07 eV, or 10% of their mean size.", "parts_in_r²SCAN_eV": {"initial_state": 0.76, "screening": -0.03}, "alignment_and_images_included_in_r²SCAN_eV": 0.42, "reference_sites_in_r²SCAN": [{"neighbours": "7 O at 2.16 to 2.35 Å", "Bader_charge_e": 2.24}]}, {"line": "Zr 3d", "atom": "Zr9", "which": "the Zr whose bonds the defect changes most, or one of several such, which is on or near a site of its own, 2.2 Å from the nearest part of the defect", "neighbours_in_r²SCAN": "6 O at 2.09 to 2.24 Å and 1 N at 2.28 Å", "Bader_charge_in_r²SCAN_e": 2.63, "against": "the line of Zr in the perfect crystal", "shift_eV": {"r²SCAN": 0.18, "HSE06": 0.2, "PBEsol": 0.16}, "agreement_between_methods": "The three methods agree on the sign. They span 0.04 eV, or 22% of their mean size.", "parts_in_r²SCAN_eV": {"initial_state": 0.23, "screening": -0.05}, "alignment_and_images_included_in_r²SCAN_eV": 0.24, "reference_sites_in_r²SCAN": [{"neighbours": "7 O at 2.04 to 2.26 Å", "Bader_charge_e": 2.67}]}], "structure_in_r²SCAN": {"shape": "One N lies between the sites, with 2 O at 1.46 to 1.48 Å and 2 Zr at 2.12 to 2.28 Å. One Y lies on a 7-fold site of Hf, with 7 O at 2.14 to 2.98 Å. A 3-fold site of O is empty, 1.24 Å from the N and 2.22 Å from the Y. Those two atoms are 3.38 Å apart. The empty site of O is of kind 4 of 4, which has 2 Zr at 2.04 to 2.16 Å and 1 Hf at 2.13 Å in the perfect crystal.", "largest_force_eV_per_Å": 0.03, "triplet_above_the_closed_shell_at_this_structure_and_k_point_eV": 3.81, "nearest_and_most_shifted_atoms": {"columns": "atom, x, y and z (Å from the defect's middle), Bader charge (e), and initial-state shift (eV; Hf 4f, N 1s, O 1s, Y 3d and Zr 3d) from its own site in the perfect crystal, or for one of the defect's own atoms from its reference", "rows": ["N1 0.750 0.621 1.175 -0.27 +5.61", "Y2 -0.679 -0.819 -1.529 +2.24 +0.76", "O3 1.124 0.364 2.563 -0.90 +2.62", "O4 2.045 0.863 0.504 -0.90 +2.70", "Zr5 1.845 -1.189 1.049 +2.55 -0.09", "O6 -1.506 1.014 -2.274 -1.33 -0.11", "O7 -2.012 -1.856 -0.118 -1.35 +0.03", "O8 -2.234 -1.866 -2.759 -1.34 +0.21", "Zr9 -0.992 2.085 1.141 +2.63 +0.23", "O10 1.176 0.256 -2.196 -1.33 +0.07", "O11 0.545 -2.256 -2.787 -1.35 -0.04", "O12 0.637 -2.210 -0.208 -1.35 +0.42", "O13 -2.429 0.814 0.242 -1.35 +0.58", "O14 0.466 2.963 2.412 -1.33 +0.30", "O15 0.593 2.889 -0.215 -1.34 +0.41", "O16 -1.473 0.864 2.842 -1.32 +0.33", "O17 0.472 -2.157 2.364 -1.34 +0.56", "Hf18 2.088 2.036 3.651 +2.66 +0.49", "O19 3.148 -1.855 2.413 -1.33 +0.55", "O20 3.349 -1.841 -0.232 -1.33 +0.51", "O21 -2.171 3.292 2.372 -1.33 +0.57"]}, "references": {"N_O(-1)": "One N lies on a 4-fold site of O, with 2 Hf at 2.09 to 2.18 Å, 2 Zr at 2.10 to 2.17 Å and 4 O at 2.57 to 2.69 Å. The site of O that holds N is of kind 1 of 4, which has 2 Hf at 2.12 to 2.24 Å and 2 Zr at 2.15 to 2.26 Å in the perfect crystal.", "Y_Hf(-1)": "One Y lies on a 7-fold site of Hf, with 7 O at 2.16 to 2.35 Å."}, "primitive_cell_Å": ["0.0000 5.0511 0.0000", "-0.0077 0.0000 5.0781", "5.2654 0.0000 -0.0080"], "supercell_matrix": [[-2, 1, -1], [1, -2, -1], [-1, -2, 1]], "nearest_image_Å": 12.5}, "run_times": ["r²SCAN relaxation in VASP, with core levels and a triplet's single point, 3 runs (144 atoms): 928 to 1,362 s each on 16 vCPUs (AMD EPYC).", "r²SCAN relaxation of the perfect cell in VASP, with core levels (144 atoms): 748 s on 16 vCPUs (AMD EPYC).", "r²SCAN single point in VASP, and its Bader charges in critic2, 4 runs (144 atoms): 177 to 322 s each on 16 vCPUs (AMD EPYC, Intel Xeon).", "r²SCAN single points without a core hole and with each, in VASP, from a semilocal warm-up, 5 runs (144 atoms): 450 to 1,248 s each on 16 vCPUs (AMD EPYC, Intel Xeon).", "HSE06 single point without a core hole, in VASP, from a semilocal warm-up, 4 runs (144 atoms): 1,276 to 2,033 s each on 16 vCPUs (AMD EPYC, Intel Xeon).", "HSE06 single point with a core hole, in VASP, from a semilocal warm-up, 10 runs (144 atoms): 953 to 1,476 s each on 16 vCPUs (AMD EPYC, Intel Xeon).", "PBEsol single points without a core hole and with each, in VASP, from a semilocal warm-up, 5 runs (144 atoms): 316 to 609 s each on 16 vCPUs (AMD EPYC, Intel Xeon).", "PBEsol single point without a core hole, in VASP, from a semilocal warm-up (144 atoms): 122 s on 16 vCPUs (AMD EPYC)."]}